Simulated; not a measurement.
{"formula": "BaTm2ZnO5", "space_group": "Pnma", "property": "relaxed structure and ground state", "method": {"name": "PBE+D3", "program": "our DFT code", "in_general": "The crystal is relaxed with density functional theory in our DFT code, a plane-wave PAW code, using PBE+D3, with spin. That is PBE, a GGA functional, with the D3(BJ) correction for dispersion forces. DFT starts from a learned potential's guess (PET-MAD or PET-OMat) where that lies near the starting structure, and from the starting structure too where the guess goes far. A few collinear magnetic orders are tried wherever a moment survives, and the relaxation keeps the starting symmetry unless such an order lowers it. All this is at 0 K, for perfectly ordered crystals, without zero-point energy, spin–orbit coupling or a Hubbard U.", "caveats": ["Holding 4f in the core can leave false steps in formation energy against La and Lu, which keep it in the valence. We haven't measured them in PBE+D3. A frozen 4f shell overstates the lanthanides' contraction. In our r²SCAN tests against measured cells, insulators' volumes were typically 2% too large with Pr or Nd and 1 to 2% too small with Dy to Tm, against 0.5% too large with Y, La or Lu.", "Our PAW files hold the 4f electrons of Tm in the core, as those of a trivalent ion, so its 4f moments and levels are left out unless a method treats that shell by name."]}, "notes": ["Tm is calculated as trivalent, with its 4f electrons held in the core, so their moment and levels are left out. Its PAW file is pslibrary's, regenerated by Quantum ESPRESSO 7.5's atomic code with an added f projector that was set by agreement with VASP.", "Holding 4f in the core can leave false steps in formation energy against La and Lu, which keep it in the valence. We haven't measured them in PBE+D3. A frozen 4f shell overstates the lanthanides' contraction. In our r²SCAN tests against measured cells, insulators' volumes were typically 2% too large with Pr or Nd and 1 to 2% too small with Dy to Tm, against 0.5% too large with Y, La or Lu."], "values": {"volume_Å3_per_atom": 13.36, "density_g_per_cm3": 8.57, "formation_energy_eV_per_atom": -3.005, "band_gap_eV": 3.14, "least_direct_gap_eV": 3.14, "magnetic_order_without_4f_moments": "none"}, "structure": {"cell": {"a": 12.186, "b": 5.65, "c": 6.987}, "sites": [["Ba", "4c", 0.1009, 0.25, 0.0786], ["Tm", "4c", 0.2079, 0.25, 0.6208], ["Tm", "4c", 0.4257, 0.25, 0.9011], ["Zn", "4c", 0.3493, 0.25, 0.3087], ["O", "4c", 0.3992, 0.25, 0.5786], ["O", "8d", 0.0654, 0.4999, 0.6636], ["O", "8d", 0.2242, 0.5009, 0.3616]], "relaxed_in": "PBE+D3", "starting_structure": "a measured one from the Crystallography Open Database", "before_relaxation": {"space_group": "Pnma", "cell": {"a": 12.254, "b": 5.678, "c": 7.019}, "sites": [["Ba", "4c", 0.1001, 0.25, 0.0765], ["Tm", "4c", 0.2065, 0.25, 0.6208], ["Tm", "4c", 0.4278, 0.25, 0.8963], ["Zn", "4c", 0.3445, 0.25, 0.3092], ["O", "4c", 0.4029, 0.25, 0.61], ["O", "8d", 0.0769, 0.526, 0.672], ["O", "8d", 0.231, 0.501, 0.367]]}}, "measured": ["Measured at an unlisted temperature: a = 12.254 Å, b = 5.678 Å and c = 7.019 Å (Kaduk et al., Journal of Research of the National Institute of Standards and Technology, 1999; COD 1521353). The relaxed volume is 1.5% smaller. In the measured cell, the relaxed fractional coordinates put every atom within 0.23 Å of its measured place."], "notes_on_the_results": {"notes": ["Relaxed BaTm₂ZnO₅: space group Pnma, 36 atoms in the primitive cell, 13.36 Å³ per atom, 8.57 g/cm³", "Neighbours: Ba has 11 O at 2.69 to 3.25 Å and 1 Zn at 3.17 Å. Tm1 and Tm2 have 7 O at 2.26 to 2.35 Å and 1 Zn at 2.78 to 3.00 Å. Zn has 5 O (1 at 1.98, 2 at 2.03 and 2 at 2.11 Å) and 2 Tm at 2.78 and 3.00 Å [ZnO₅ square pyramid]. O1 has 1 Zn at 1.98 Å, 2 Tm at 2.28 and 2.35 Å and 3 Ba (1 at 2.69 and 2 at 2.82 Å). O2 and O3 have 1 Zn at 2.03 to 2.11 Å, 3 Tm at 2.26 to 2.34 Å and 2 Ba at 2.86 to 3.25 Å. The shortest Tm–Tm distance is 3.30 Å, Ba–Tm 3.45 Å and Ba–Ba 3.90 Å.", "DFT ends in this structure both from the starting structure and from a learned potential's guess.", "Formation energy: −3.005 eV per atom, from bcc Ba (space group Im-3m), hcp Tm (space group P6_3/mmc), hcp Zn (space group P6_3/mmc) and O₂ molecules.", "Magnetism: no moments survive from a start with parallel spins. Tm's 4f moment is left out, since its 4f electrons are held in the core.", "Band gap (PBE+D3): 3.14 eV, direct, at Γ."]}, "run_times": {"this_calculation": ["The learned potential PET-OMat, first guess at the structure, which DFT may not use (36 atoms): 8 s on 4 vCPUs (Intel Xeon).", "Our DFT code, PBE+D3 single point, 3 runs (36 atoms): from 47 s (24 k-points, spin-polarised) to 60 s (80 k-points) on 4 vCPUs, summing to 2.7 min.", "Our DFT code, PBE+D3 relaxation, 2 runs (36 atoms): 57 s (24 k-points, 7 steps) and 67 s (18 k-points, 8 steps) on 16 vCPUs (Intel Xeon).", "Our DFT code, PBE+D3 single point with band energies (36 atoms, 24 k-points, bands at 60 k-points): 30 s on 16 vCPUs (Intel Xeon).", "Our DFT code, PBE+D3 single point with band energies (36 atoms, 24 k-points, bands at 4 k-points): 32 s on 4 vCPUs (Intel Xeon).", "s-dftd3, D3 dispersion energies at several volumes (36 atoms): 1 s on 4 vCPUs (AMD EPYC).", "Together these used 54 vCPU-minutes."]}}